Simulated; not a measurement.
{"formula": "Bi2ZnCoO6", "space_group": "R3", "property": "altermagnetism and spin splitting", "method": {"name": "r²SCAN+U (U = 2.3 eV on Co)", "program": "dft", "known_error": "Its classing of a given order agreed with a second analysis for all 137 antiferromagnets in our tests, so it is as sure as the calculated order and structure."}, "notes": ["These values belong to the calculated collinear order, which may well not be the real one, and another order would have others.", "The values leave out spin–orbit coupling.", "The remaining notes are on the crystal's structure and ground state.", "r²SCAN+U can choose the wrong magnetic order, or give one to a crystal that really has none."], "caution": "The crystal's structure or ground state is in some doubt; see the notes after the results.", "values": {"is_altermagnet": false, "largest_spin_moment_within_a_sphere_μB": 0.16}, "structure": {"cell": {"a": 5.473, "c": 13.743}, "sites": [["Bi", "3a", 0, 0, 0], ["Bi", "3a", 0, 0, 0.4871], ["Zn", "3a", 0, 0, 0.222], ["Co", "3a", 0, 0, 0.707], ["O", "9b", -0.0025, 0.4235, 0.4464], ["O", "9b", 0.091, 0.7245, 0.2866]], "relaxed_in": "r²SCAN+U (U = 2.3 eV on Co)", "starting_structure": "a calculated one from the Alexandria database"}, "ground_state": {"method": "r²SCAN+U", "program": "dft", "energy_above_hull_meV_per_atom": 114, "magnetic_order": "antiferromagnetic"}, "notes_on_the_results": {"notes": ["In the calculated order, spins are parallel out to 5.47 Å, and opposed in all of the Co–Co pairs at 5.57 Å and in all at 7.80 Å. The real crystal's pattern can be another.", "It isn't an altermagnet, since a translation takes one spin's atoms to the other's, which makes the two spins' bands the same at every k-point. None of the orders that were searched is one.", "The remaining notes are on the crystal's structure and ground state.", "Where a spin is spread over several atoms, as here, the gap in r²SCAN+U was mostly from a tenth to nearly all of HSE06's in our tests."]}}